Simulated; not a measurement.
{"formula": "Mo3Co2N", "space_group": "P4_132", "property": "dilute substitutional solute", "of": {"solute": "Ge"}, "method": {"name": "r²SCAN supercell, relaxed in a fixed cell and corrected for its strain", "program": "dft", "known_error": "In pure non-magnetic metals, plain r²SCAN missed 22 measured heats of solution by 0.13 eV on average and up to 0.5, 32 changes of volume by 0.6 Å³ and up to 3.8, with transition metals' the worst, and 18 bindings with a vacancy by 0.07 eV and up to 0.2, and all three heats at saturation were 0.3 to 0.7 eV too high; no compound was checked; no magnet was checked in this functional."}, "notes": ["One atom of Ge took the place of one of Co or Mo or N in a ferromagnetic supercell of 48 atoms that repeats every 9.4 Å, and the atoms were relaxed in the fixed cell. Each of three unlike sites was calculated.", "The remaining notes are on the crystal's structure and ground state.", "r²SCAN can give a metal moments that are too large, or that the real one lacks, and can choose the wrong order.", "r²SCAN puts the magnetic metals Cr, Fe and Co too low in energy beside many of their compounds, so this crystal's energy above the hull may be too high."], "caution": "Some of these results are doubtful; see the notes after them.", "structure": {"cell": {"a": 6.636}, "sites": [["Mo", "12d", 0.125, 0.2028, 0.4528], ["Co", "8c", 0.071, 0.071, 0.071], ["N", "4a", 0.375, 0.375, 0.375]], "relaxed_in": "r²SCAN", "starting_structure": "a measured one from the Crystallography Open Database"}, "values": {"replaces": "Co", "heat_of_solution_from_its_element_eV": -0.73, "chemical_potential_of_the_replaced_atom_for_that_heat_from_its_element_eV": 0.0, "heat_of_solution_at_saturation_eV": -0.11, "change_of_volume_Å3_per_solute_atom": 1.3}, "ground_state": {"method": "r²SCAN", "program": "dft", "energy_above_hull_meV_per_atom": 35, "magnetic_order": "ferromagnetic"}, "notes_on_the_results": {"notes": ["Its heat of solution on Co is −0.73 eV, counted from Ge (space group Fd-3m), so dissolving it gives off heat. By these energies the host lies above a mixture of other phases, and so can't grow in equilibrium. The conditions that those would set stand in for its growth, with a chemical potential, counted from the element at 0 K, of 0.00 eV for Co. The heat would be 1.64 eV on Mo and 3.42 eV on N. At saturation the heat on Co is −0.11 eV, with chemical potentials, counted from the elements at 0 K, of −0.62 eV for Ge and 0.00 eV for Co, in equilibrium with elemental Co, elemental Mo and solid Mo₃Ge from the Materials Project. With little or no cost even then, it may dissolve far beyond the dilute limit, or form a compound that isn't listed. The host lies 35 meV per atom above its competing phases of other formulas, and is taken as level with them for the chemical potentials, which is a convention: setting them by the host and some of those phases could move a heat by many times that much.", "With the Ge on Co, relaxing moves the nearest atoms: 3 Co by 0.02 Å outwards; 9 Mo by 0.05 Å outwards on average. The Ge stays on the site, and as nearest neighbours has 3 Co at 2.48 Å and 9 Mo at 2.73 to 2.89 Å. By the cell's stress and the host's bulk modulus, each atom of Ge would swell the crystal by 1.3 Å³, or 10% of a mean atom's volume. The Ge has next to no moment. It changes the crystal's net moment by −3.87 μB.", "On Mo the Ge would change the volume by +0.9 Å³, and has 2 N at 2.28 Å, 2 Co at 2.55 Å and 2 Mo at 2.73 Å. On N it would change the volume by +12.2 Å³, ends 2.10 Å off the site, and has 2 Co at 2.15 Å and 3 Mo at 2.47 to 2.57 Å.", "No site between the atoms was calculated. Each cell was relaxed again after the Ge had been pushed 0.3 Å off its place, so that no symmetry could hold it. That lowered the cell's energy by 1.42 eV for the lone Ge on N, and the results above are for that form. A lower form may still have been missed. Zero-point motion and the entropy of vibrations are left out."]}, "run_times": {"this_property": ["Choice of a supercell: 1 s on 16 vCPUs (Intel Xeon).", "r²SCAN single point, 7 runs (spin-polarised): from 34 s (24 atoms, 432 k-points) to 8.2 min (48 atoms, 6×6×6 k-mesh) on 16 vCPUs (AMD EPYC), summing to 20 min.", "r²SCAN relaxation in a fixed cell, 10 runs (48 atoms, 3×3×3 k-mesh, spin-polarised): from 37 s (6 steps) to 4.8 min (16 steps) on 16 vCPUs (AMD EPYC), summing to 19 min.", "Together these used 11 vCPU-hours.", "Its runs, timed or not, include those on the perfect crystal, but not any shared ones behind its elements' energies and its competing phases."]}}